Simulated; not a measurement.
{"property": "core-level binding energies and their shifts (XPS)", "surface": "bare Cu(111)", "species": "C2H2 (acetylene), adsorbed whole. 2 of its C are each bonded to 3 Cu of the surface.", "structure_from": "r²SCAN+rVV10 in our DFT code relaxed it, after a search with a learned potential. It's the lowest structure found in which the adsorbate stays whole, and its reactions, which may lead lower, weren't searched for. In that functional it lies at -1.85 eV from the clean slab and the free adsorbate.", "series": ["Core levels after adsorption of the C2 hydrocarbons on bare Cu(111), changing the order of the C–C bond", "Core levels after adsorption of C2H2 on the close-packed faces of bare metals, changing the metal", "Core levels after adsorption of C2H2 on the metals, nitrides and oxides that meet in selective deposition, changing the surface"], "slab": "The slab was cut from the bulk crystal, with 4 atomic layers. The lowest 2 are held at the bulk's places. Here its cell has 64 Cu, 2 C and 2 H in all, on 0.88 nm², which makes 1.14 of the added species per nm².", "definition": "A binding energy is the energy that takes one electron out of that atom's core shell, with the other electrons relaxed and the nuclei held, as in the main line of an X-ray photoelectron spectrum (XPS). It counts from the Fermi level. For a shift from a gas, the clean face's work function is added. A shift is this line less the other, so that a positive one is a higher binding energy. Its initial-state part is the change in the depth of the shell's Kohn–Sham level without a hole, and its final-state part is the rest, which is negative where the hole is better screened. Satellites, multiplets and vibrations are left out.", "method": "Plane-wave PAW DFT in VASP 6.6.1, in r²SCAN, RPBE and PBEsol, all on that one structure, with a cutoff of 450 eV, real-space projectors, Gaussian smearing of 0.15 eV, a shifted 4×4 mesh, and the Coulomb kernel cut off across the vacuum. The PAW files are Cu, C and H. Each energy is the difference of two self-consistent total energies, with and without the hole (ΔSCF). The hole is spherical and has no spin, and the rest of the core is frozen. The runs have no spin. The electron goes to the Fermi level. Our own classical correction, for a charge and its mirror image with the calculated dipole, takes out the repulsion of the hole's periodic images. Charges are Bader's, from critic2, and count the hole's own. They're only a rough guide to a shift, since a hole makes its atom's basin swell, and the border between two atoms of one element moves easily. So a species' gain of Bader electrons overstates what the hole draws from the slab, most of all where its atom is bonded to the surface. A bond here is a distance within about 0.4 Å of the sum of two covalent radii.", "scale": "The calculation gives only differences, so each functional is made to match one measured line of each element, which no shift depends on: C 1s at 290.84 eV in CH4 gas (as given by Wang and Chong, 2025); Cu 2p3/2 at 932.7 eV from the Fermi level in copper (as given by the X-Ray Data Booklet).", "known_errors": "Our lab check was on faces of metals, clean and with atoms or small molecules. r²SCAN missed 19 measured shifts of the substrate's own top atoms by 0.07 eV on average, or 20% of their mean size (RPBE by 0.06 eV and PBEsol by 0.06 eV), and by 0.1 at most, and had the right sign in 15 of the 15 of 0.2 eV or more. It missed 34 binding energies by 0.20 eV on average, or 0.05% (RPBE by 0.26 eV and PBEsol by 0.27 eV), and by 0.7 at most. In a change of those from one species or surface to another it missed by 0.29 eV, or 23% of the changes' mean size. That met our own marks. On the molecules by which we chose the PAW files, r²SCAN's shifts differed on average from those of all-electron PySCF, whose whole core relaxes, by 0.05 eV for C (1%; 10 molecules; 0.03 eV in the final-state part alone) and 0.09 eV for Cu (16%; 3 molecules; 0.10 eV in the final-state part alone). In tests on Al, Cu or Ru, a line moved by 0.02 eV on average and 0.07 at most with the holes twice as far apart, at the same coverage (6 holes, in PBEsol); by 0.01 eV on average and 0.02 at most with a finer k-mesh (6 holes, in PBEsol); by 0.04 eV on average and 0.14 at most with a cutoff of 600 eV and exact projectors (6 holes, in r²SCAN). At the top of a tall species the holes' distance moved one by 0.11 eV. No thicker slab of a metal was tested. No shift of a surface species from a free molecule was checked against measurements, and such a one also has the error of the face's vacuum level. The lines are for this coverage, and include the field of the species in the other cells. In three PBEsol tests outside metals, a quarter of the coverage moved a line by 0.14 to 0.37 eV, or 14 to 27% of the species' change to the vacuum level. A line also depends on its structure: bonds 0.02 Å shorter moved one molecule's Hf 4f by 0.22 eV.", "substrate": {"about": "Its own lines are of a hole in a supercell of 64 atoms of the bulk crystal, at the slab's calculated lattice. The scales' crystals have lattices of their own, so even a pure metal's line can differ a little from the one that sets its scale.", "binding_energy_eV": {"Cu 2p3/2": {"r²SCAN": 932.8, "RPBE": 932.81, "PBEsol": 932.81}}, "clean_face's_work_function_eV": {"r²SCAN": 4.85, "RPBE": 4.61, "PBEsol": 4.92}, "work_function_with_the_species_in_r²SCAN_eV": 4.39}, "lines": [{"line": "C 1s", "atom": "C1", "which_is": "C in C2H2, bonded to H and C, and to 3 Cu of the surface", "atoms_like_it_with_itself": 2, "bond_lengths_ang": {"H": [1.09], "C": [1.37], "surface Cu": [2.02, 2.08, 2.09]}, "height_over_the_clean_face's_outermost_heavy_atom_ang": 1.5, "binding_energy_eV": {"r²SCAN": 283.55, "RPBE": 283.64, "PBEsol": 283.8}, "shifts": [{"from": "free C2H2's C bonded to H and C", "eV": {"r²SCAN": -2.95, "RPBE": -3.05, "PBEsol": -2.74}, "initial-state_part_in_r²SCAN_eV": 1.48, "final-state_part_in_r²SCAN_eV": -4.43}], "in_r²SCAN": {"bader_charge_without_and_with_the_hole_e": [-0.37, -1.28], "species'_gain_of_bader_electrons_with_the_hole": 0.97, "correction_for_the_hole's_images_already_included_eV": 0.0}}, {"line": "Cu 2p3/2", "atom": "Cu2", "which_is": "surface Cu bonded to 9 Cu, and to 2 C of the species", "atoms_like_it_with_itself": 2, "bond_lengths_ang": {"Cu": "2.44 to 2.77", "species C": [2.08, 2.09]}, "height_over_the_clean_face's_outermost_heavy_atom_ang": 0.1, "binding_energy_eV": {"r²SCAN": 932.84, "RPBE": 932.86, "PBEsol": 932.88}, "shifts": [{"from": "the substrate's own line", "eV": {"r²SCAN": 0.03, "RPBE": 0.05, "PBEsol": 0.07}, "initial-state_part_in_r²SCAN_eV": 0.19, "final-state_part_in_r²SCAN_eV": -0.16}], "in_r²SCAN": {"bader_charge_without_and_with_the_hole_e": [0.19, 0.67], "correction_for_the_hole's_images_already_included_eV": 0.0}}, {"line": "Cu 2p3/2", "atom": "Cu3", "which_is": "surface Cu bonded to 9 Cu, and to C of the species", "atoms_like_it_with_itself": 2, "bond_lengths_ang": {"Cu": "2.52 to 2.56", "species C": [2.02]}, "height_over_the_clean_face's_outermost_heavy_atom_ang": 0.1, "binding_energy_eV": {"r²SCAN": 932.74, "RPBE": 932.77, "PBEsol": 932.78}, "shifts": [{"from": "the substrate's own line", "eV": {"r²SCAN": -0.06, "RPBE": -0.04, "PBEsol": -0.03}, "initial-state_part_in_r²SCAN_eV": 0.1, "final-state_part_in_r²SCAN_eV": -0.16}], "in_r²SCAN": {"bader_charge_without_and_with_the_hole_e": [0.13, 0.62], "correction_for_the_hole's_images_already_included_eV": 0.0}}], "agreement_of_the_functionals": {"shifts_whose_sign_they_agree_on": 1, "shifts_whose_sign_they_disagree_on": 0, "other_shifts_within_0.1_eV_of_zero_in_one_or_more": 2, "their_mean_span": "0.12 eV, or 12% of the shifts' mean size"}, "clean_face's_top_atoms'_binding_energies_in_r²SCAN_eV": ["Cu bonded to 9 Cu, 0.0 Å deep: 932.48", "Cu bonded to 12 Cu, 2.0 Å deep: 932.77"], "structure": {"about": "In Å, with z along the outward normal. The atoms with lines are numbered, and the rest of the species and the slab's nearest atoms follow.", "cell_ang": [[10.07, 0.0, 0.0], [-5.035, 8.721, 0.0], [0.0, 0.0, 19.0]], "atoms": ["C1 0.00 0.00 0.00", "Cu2 1.39 -0.68 -1.41", "Cu3 0.00 -2.82 -1.41", "C 0.01 -1.37 0.00", "H 0.01 -1.93 0.93", "H 0.00 0.56 0.94", "Cu 0.01 1.45 -1.40", "Cu -1.38 -0.67 -1.40", "Cu 3.83 -0.68 -1.50", "Cu 2.52 0.04 -3.50", "Cu 2.56 -2.88 -1.50", "Cu 2.55 1.52 -1.50", "Cu -1.24 -2.12 -3.50", "Cu 0.01 -4.28 -3.49", "Cu -2.54 -2.88 -1.50", "Cu -1.26 -5.03 -1.49", "Cu 1.28 -2.13 -3.51", "Cu 1.26 -5.03 -1.49", "Cu 0.02 0.03 -3.51", "Cu -2.55 1.53 -1.50", "Cu 3.80 -2.14 -3.51", "Cu 1.26 2.21 -3.50", "Cu -2.50 -4.32 -3.52"]}, "run_times": ["the ground state of a slab in VASP, in PBEsol and then RPBE and then r²SCAN (68 atoms): 2,033 s on 16 vCPUs (Intel Xeon).", "a core hole of a slab in VASP, in PBEsol and then RPBE and then r²SCAN, 3 runs (68 atoms): 1,261 to 1,852 s each on 16 vCPUs (AMD EPYC, Intel Xeon)."]}